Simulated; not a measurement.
{"formula": "Cu2PtF6", "space_group": "C2/c", "property": "band gap", "method": {"name": "HSE06, without phonons or spin–orbit coupling", "program": "dft", "known_error": "In our tests on 44 magnetic insulators of 3d metals, HSE06 missed the measured gap, mostly an edge of absorption, by 0.7 eV on average, and was usually too wide."}, "notes": ["HSE06's band edges were sought on its k-mesh, at points where the ground state's bands lie at or near their edges, and where its own levels pointed to a narrower gap. So a place that symmetry doesn't fix is usually taken from those bands, and is only rough.", "HSE06 with spin–orbit coupling isn't set up here for magnets.", "Spin–orbit coupling, which is left out, may change this gap.", "Coordinates of k are in the reciprocal axes of the conventional cell.", "The remaining notes are on the crystal's structure and ground state.", "Without a U, r²SCAN+rVV10 can turn an insulating oxide or halide with moments into a metal.", "r²SCAN+rVV10 can give a metal moments that are too large, or that the real one lacks, and can choose the wrong order."], "caution": "The crystal's structure or ground state is in some doubt; see the notes after the results.", "values": {"band_gap_eV": 0.14, "gap_type": "indirect", "valence_top_at": "Γ", "conduction_bottom_at": "zone-boundary point k = (1, 0, −0.5)", "least_direct_gap_eV": 0.61, "least_direct_gap_at": "near k = (0.15, 0.08, 0)", "band_gap_with_spin_orbit_eV": null, "sizes_of_the_largest_moments_within_atomic_spheres_μB": {"Cu": 0.78}}, "structure": {"cell": {"a": 10.238, "b": 8.148, "c": 5.475, "beta": 103.28}, "sites": [["Cu", "8f", 0.1321, 0.1514, 0.1207], ["Pt", "4e", 0, 0.5158, 0.25], ["F", "8f", 0.136, 0.3417, 0.3296], ["F", "8f", 0.1355, 0.3056, 0.8396], ["F", "8f", 0.1225, 0.0282, 0.4081]], "relaxed_in": "r²SCAN+rVV10", "starting_structure": "a calculated one from the Alexandria database"}, "ground_state": {"method": "r²SCAN+rVV10", "program": "dft", "energy_above_hull_meV_per_atom": 97, "band_gap_eV": 0.0, "band_gap_with_spin_orbit_eV": 0.0, "magnetic_order": "antiferromagnetic", "kind_of_order_is_decided_in_this_method": false}, "notes_on_the_results": {"notes": ["The remaining notes are on the crystal's structure and ground state.", "The magnetic order is undecided, since the lowest states are too close to rank with confidence."]}, "run_times": {"this_property": ["HSE06 single point with band energies, 8 runs (18 atoms, 64 k-points, spin-polarised): from 94 s (bands at 5 k-points) to 2.1 min (bands at 6 k-points) on 16 vCPUs (AMD EPYC), summing to 14 min.", "PBEsol+U single point, 2 runs (18 atoms, 12 k-points, spin-polarised): 11 s each on 4 vCPUs (AMD EPYC).", "PBEsol+U search for the lowest filling of the orbitals (18 atoms, 12 k-points, spin-polarised, light settings): 39 s on 4 vCPUs (AMD EPYC).", "Together these used 3.9 vCPU-hours."]}}